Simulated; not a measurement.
{"formula": "Ba3SnTe4", "space_group": "P4/mmm", "property": "spin–orbit splittings at the band edges", "method": {"name": "r²SCAN with spin–orbit coupling", "program": "dft", "known_error": "In our tests on 11 semiconductors with no atom heavier than tellurium, r²SCAN's split-off energies were typically 5% under the measured ones (in Carrier and Wei, arXiv:cond-mat/0403409), while its gaps are usually too narrow, and its spin splittings have had only one test against measurement (Sakano et al., arXiv:1205.3005)."}, "notes": ["The bands, and so the gap, were made self-consistent with spin–orbit coupling, with no atom moved.", "The crystal has an inversion, which with time reversal keeps every level twofold, so no band's spins are split.", "The remaining notes are on the crystal's structure and ground state.", "Without spin–orbit coupling, a narrow gap in r²SCAN+rVV10 of a compound of Sb, Te, Hg or Tl can be too wide as well as too narrow.", "With spin–orbit coupling a gap in r²SCAN+rVV10 is usually too narrow, so it needn't be nearer the real one than the gap without."], "values": {"r²SCAN_gap_without_the_coupling_eV": 1.17, "r²SCAN_gap_with_the_coupling_eV": 1.03, "valence_top_at": "R", "conduction_bottom_at": "X", "valence_spin_splitting_meV": 0, "valence_spin_splitting_coefficient_α_eV_Å": 0, "conduction_spin_splitting_meV": 0, "conduction_spin_splitting_coefficient_α_eV_Å": 0}, "structure": {"cell": {"a": 4.863, "c": 13.746}, "sites": [["Ba", "1a", 0, 0, 0], ["Ba", "2h", 0.5, 0.5, 0.2551], ["Sn", "1b", 0, 0, 0.5], ["Te", "1c", 0.5, 0.5, 0], ["Te", "1d", 0.5, 0.5, 0.5], ["Te", "2g", 0, 0, 0.2601]], "relaxed_in": "r²SCAN+rVV10", "starting_structure": "a calculated one from the Alexandria database"}, "ground_state": {"method": "r²SCAN+rVV10", "program": "dft", "energy_above_hull_meV_per_atom": 59, "magnetic_order": "none"}, "notes_on_the_results": {"notes": ["Without the coupling, neither edge is a threefold level that lies clear of the other bands, so no split-off energy is given."]}, "run_times": {"this_property": ["r²SCAN single point, 2 runs (8 atoms): 8 s (32 k-points) and 15 s (128 k-points) on 4 vCPUs (AMD EPYC).", "r²SCAN single point with band energies, 6 runs (8 atoms, 32 k-points): from 8 s (bands at 8 k-points) to 11 s (bands at 11 k-points) on 4 vCPUs (AMD EPYC), summing to 54 s.", "r²SCAN+SOC single point with band energies (8 atoms, 32 k-points, with a search for the band edges over many further k-points): 16 s on 16 vCPUs (AMD EPYC).", "Together these used 9.4 vCPU-minutes."]}}